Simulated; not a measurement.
{"formula": "Hf2FeRh", "space_group": "P4/mmm", "property": "plasma frequency and Fermi velocity", "method": {"name": "r²SCAN", "program": "The DFT code and BoltzTraP2 26.3.1", "known_error": "In our tests on 28 metals, its plasma frequencies missed the measured ones by 13% in the median and were mostly too high, most of all in the magnets Fe and FeSn, at 1.7 and 2.6 times the measured."}, "notes": ["BoltzTraP2 interpolated the bands from 288 irreducible k-points. The sums over the Fermi surface are at 300 K, without spin–orbit coupling. The plasma frequency is Drude's, unscreened. All electrons are taken to have one mean free path λ, which isn't calculated. Correlations that make electrons heavier are left out.", "These are the figures of the magnetic order that is given, and can change much with that order.", "The remaining notes are on the crystal's structure and ground state.", "r²SCAN puts the magnetic metals Cr, Fe and Co too low in energy beside many of their compounds, so one that has been made can seem unstable, most of all where that element is among its competing phases.", "r²SCAN can give a metal moments that are too large, or that the real one lacks, and can choose the wrong order."], "caution": "The crystal's structure or ground state is in some doubt; see the notes after the results.", "values": {"plasma_frequency_eV": 4.69, "rms_fermi_velocity_1e5_m_per_s": 5.24, "resistivity_times_mean_free_path_1e-16_ohm_m2": 12.4, "lowest_plasma_frequency_eV": 4.42, "highest_plasma_frequency_eV": 4.82, "resistivity_times_mean_free_path_along_best_axis_1e-16_ohm_m2": 11.5, "resistivity_times_mean_free_path_along_worst_axis_1e-16_ohm_m2": 14.5, "spin_polarisation_of_current_percent": 52}, "structure": {"cell": {"a": 3.195, "c": 6.44}, "sites": [["Hf", "2g", 0, 0, 0.2395], ["Fe", "1c", 0.5, 0.5, 0], ["Rh", "1d", 0.5, 0.5, 0.5]], "relaxed_in": "r²SCAN", "starting_structure": "a calculated one from the Alexandria database"}, "ground_state": {"method": "r²SCAN", "program": "dft", "energy_above_hull_meV_per_atom": 14, "magnetic_order": "ferromagnetic"}, "notes_on_the_results": {"notes": ["The plasma frequency is 4.82 eV in the ab plane and 4.42 along c, with a root mean square of 4.69.", "The resistivity times λ is 11.5 × 10⁻¹⁶ Ω m² in the ab plane and 14.5 along c, with a harmonic mean of 12.4.", "The mean plasma frequency is 4.09 eV for the majority spin and 2.29 eV for the minority spin, which add in squares. In these sums the two spins have 0.37 and 0.14 states per eV and atom, with root-mean-square velocities of 5.36 and 4.90 × 10⁵ m/s. With one relaxation time, the current's spin polarisation is 52%, in favour of the majority spin.", "The remaining notes are on the crystal's structure and ground state.", "Learned potentials relaxed some other structures of this formula and put them higher, and DFT didn't calculate them, so one may still be lower."]}, "run_times": {"this_property": ["r²SCAN single point with band energies, 3 runs (4 atoms, 3,600 k-points, spin-polarised): from 18 s (bands at 108 k-points) to 22 s (bands at 320 k-points) on 16 vCPUs (AMD EPYC), summing to 58 s.", "BoltzTraP2, band interpolation and Boltzmann transport, 2 runs (4 atoms, 9 bands): 11 s (108 irreducible k-points) and 12 s (288 irreducible k-points) on 4 vCPUs (AMD EPYC).", "Together these used 17 vCPU-minutes."]}}